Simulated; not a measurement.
{"formula": "CsKNa2Li12Si4O16", "space_group": "I4/m", "property": "spin–orbit splittings at the band edges", "method": {"name": "r²SCAN with spin–orbit coupling", "program": "dft", "known_error": "In our tests on 11 semiconductors with no atom heavier than tellurium, r²SCAN's split-off energies were typically 5% under the measured ones (in Carrier and Wei, arXiv:cond-mat/0403409), while its gaps are usually too narrow, and its spin splittings have had only one test against measurement (Sakano et al., arXiv:1205.3005)."}, "notes": ["The bands, and so the gap, were made self-consistent with spin–orbit coupling, with no atom moved.", "The crystal has an inversion, which with time reversal keeps every level twofold, so no band's spins are split.", "Coordinates of k are in the reciprocal axes of the conventional cell.", "The remaining notes are on the crystal's structure and ground state.", "The gap in r²SCAN is typically 20 to 30% too narrow, by our tests."], "values": {"r²SCAN_gap_without_the_coupling_eV": 5.73, "r²SCAN_gap_with_the_coupling_eV": 5.73, "valence_top_at": "near k = (0, 0, 0.33)", "conduction_bottom_at": "Γ", "valence_spin_splitting_meV": 0, "valence_spin_splitting_coefficient_α_eV_Å": 0, "conduction_spin_splitting_meV": 0, "conduction_spin_splitting_coefficient_α_eV_Å": 0}, "structure": {"cell": {"a": 10.995, "c": 6.363}, "sites": [["Cs", "2a", 0, 0, 0], ["K", "2b", 0, 0, 0.5], ["Na", "4d", 0, 0.5, 0.25], ["Li", "8h", 0.0747, 0.289, 0], ["Li", "16i", 0.1135, 0.7572, 0.2585], ["Si", "8h", 0.2142, 0.5789, 0], ["O", "8h", 0.0979, 0.6716, 0], ["O", "8h", 0.1626, 0.4383, 0], ["O", "16i", 0.0956, 0.2058, 0.2846]], "relaxed_in": "r²SCAN", "starting_structure": "a calculated one from the Materials Project"}, "ground_state": {"method": "r²SCAN", "program": "dft", "energy_above_hull_meV_per_atom": 0, "magnetic_order": "none"}, "notes_on_the_results": {"notes": ["Without the coupling, neither edge is a threefold level that lies clear of the other bands, so no split-off energy is given."]}, "run_times": {"this_property": ["r²SCAN+SOC single point with band energies (36 atoms, 32 k-points, with a search for the band edges over many further k-points): 22 s on 16 vCPUs (AMD EPYC)."]}}